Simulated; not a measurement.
{"formula": "LaRhP", "space_group": "P2_13", "property": "relaxed structure and formation energy", "method": {"name": "r²SCAN", "program": "dft", "known_error": "On compounds other than oxides and halides in our tests, it missed measured formation enthalpies by 0.06 eV per atom and volumes by 1.6% on average. Its competing phases and elements may have used any of our builds. Put on one zero, their energies agreed within 0.13 meV per atom in nine of ten, but about one magnetic run in fifty ended in another state."}, "notes": ["A learned potential took the relaxation's first steps, and DFT finished it. No distortion of lower symmetry was looked for, except any that an order of spins or orbitals brings, so the crystal may be unstable against one.", "The hull is built from a list of measured and predicted phases of these elements, in the same method. Most of those were relaxed by a learned potential and then loosely by DFT, which in a few left the potential's cell as it was.", "In our tests the cohesive energies of 22 transition metals missed by 0.4 eV per atom on average, and a compound carries its elements' errors in proportion.", "The states at the Fermi level are averaged over about 0.1 eV.", "The formation energy is relative to double hcp La, fcc Rh and black P (measured enthalpies usually start from red P or else from white P, which lies higher)."], "structure": {"cell": {"a": 6.303}, "sites": [["La", "4a", 0.0972, 0.0972, 0.0972], ["Rh", "4a", 0.4168, 0.4168, 0.4168], ["P", "4a", 0.8236, 0.8236, 0.8236]], "relaxed_in": "r²SCAN", "before_relaxation": {"source": "a calculated one from the Alexandria database", "space_group": "P2_13", "cell": {"a": 6.32}, "sites": [["La", "4a", 0.095, 0.095, 0.095], ["Rh", "4a", 0.4179, 0.4179, 0.4179], ["P", "4a", 0.8215, 0.8215, 0.8215]]}}, "values": {"formation_energy_eV_per_atom": -1.391, "energy_above_hull_meV_per_atom": 8, "cohesive_energy_eV_per_atom": 5.64, "band_gap_eV": 0.0, "states_at_fermi_level_per_eV_per_atom": 0.41, "unenhanced_sommerfeld_coefficient_mJ_per_K2_per_mol_of_atoms": 0.98, "density_g_per_cm3": 7.24, "volume_Å3_per_atom": 20.86, "magnetic_order": "none", "dimensions_of_bonding": 3, "is_polar": false, "nearest_neighbours_Å": {"Rh–P": 2.31, "La–P": 2.99}, "neighbours": {"La": "4 P (1 at 2.99 and 3 at 3.05 Å), 7 Rh (3 at 3.27, 3 at 3.43 and 1 at 3.49 Å) and 6 La at 3.89 Å [3 more P at 3.95 Å]", "Rh": "3 P at 2.31 Å and 7 La (3 at 3.27, 3 at 3.43 and 1 at 3.49 Å) [RhP₃ trigonal plane]", "P": "3 Rh at 2.31 Å and 4 La (1 at 2.99 and 3 at 3.05 Å)"}, "shortest_distances_of_other_pairs_Å": {"Rh–Rh": 3.93}, "lowest_mixture_of_other_formulas": [{"formula": "LaRh2P", "space_group": "Cmcm", "share_of_atoms": 0.667, "formation_energy_eV_per_atom": -1.157, "structure_is_from": "OQMD"}, {"formula": "LaP", "space_group": "Fm-3m", "share_of_atoms": 0.333, "formation_energy_eV_per_atom": -1.823, "structure_is_from": "the Materials Project"}], "energy_above_that_mixture_meV_per_atom": -13}, "measured": ["Measured on LaRhP (phase not stated): band gap 0 eV (a metal, no gap).", "Measured on LaRhP (I41md): band gap 0 eV (a metal, no gap)."], "notes_on_the_results": {"notes": ["Through its 4 P, La shares edges with 3 Rh, and corners with 12 La (La–P–La 79 to 133°) and 6 Rh. Through its 3 P, Rh shares edges with 3 La, and corners with 6 La and 6 Rh (Rh–P–Rh 117°).", "The crystal lies 8 meV per atom above another structure of this formula, one from the Materials Project in space group I4_1md. That structure has a formation energy of −1.399 eV per atom and 20.6 Å³ per atom, and is listed with 6 atoms in its primitive cell. On its own mesh of k-points, that structure's gap is zero in r²SCAN. The Materials Project or the COD lists a sample in that space group.", "No lower state came from starting with parallel or opposed spins."]}, "run_times": {"relaxation_and_ground_state": ["The learned potential PET-MAD, first guess at the structure, which DFT may not use (12 atoms): 16 s on 4 vCPUs (AMD EPYC).", "r²SCAN single point, 6 runs (12 atoms): from 11 s (128 k-points, light settings) to 23 s (432 k-points) on 4 vCPUs (AMD EPYC), summing to 98 s.", "r²SCAN single point, 5 runs (spin-polarised, light settings): from 19 s to 22 s (both of those: 24 atoms, 64 k-points) on 16 vCPUs (AMD EPYC), summing to 1.7 min.", "r²SCAN relaxation (12 atoms, 250 k-points, 5 steps): 14 s on 16 vCPUs (AMD EPYC).", "r²SCAN single point with band energies (12 atoms, 250 k-points, bands at 60 k-points): 15 s on 16 vCPUs (AMD EPYC).", "Together these used 43 vCPU-minutes."]}}